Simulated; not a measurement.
{"title": "Electromigration: the electrons' wind on dissolved Sn as it jumps into a vacancy of Mo", "method": "Plane-wave PAW DFT, at 570 eV with a Fermi–Dirac smearing of 0.1 eV and no spin–orbit coupling, in a cell of 64 sites at the cold lattice. r²SCAN relaxed this named jump's ends, from shaken starts, and its path, by a nudged elastic band of five images, and searched its start and top for lower electronic states. Other routes through the crystal weren't searched here. On a spline through that band, and with no further relaxation, 9 images (half of them by symmetry) gave self-consistent Hamiltonians on 5×5×5 k-points, which the program projected on s, p and d orbitals on 2×2×2. The highest energy is that of a parabola through the top three. The wind is from our own script, and not from that program. It sets each Hamiltonian into the infinite crystal, solves for the scattered waves at the Fermi level (broadened by 0.06 eV) to all orders, fills them as a current would with one relaxation time for all, and sums their work on the atom and its yielding neighbours. Between images it interpolates the Hamiltonians by a cubic, and takes more points of that wherever the force peaks. PBEsol, RPBE and LAK take the same path, scaled to each one's own volume of the crystal, and start from the same spin state. This is a jump in the bulk, whereas atoms in a thin line mostly move along its boundaries and faces. LAK's energies aren't given.", "our tests": "From cells of 64 sites to ones of 108 or 125, r²SCAN's K changed by 1 to 11% for the own atoms of Al, Cu and Mo, by 9 µΩ·cm (over half of a value near zero) for Rh's, and by 40% for Ni in NiAl. From about 100 sites to twice as many, it changed by 7% for that jump and by 4% for one of Al in CuAl2. Twice as many images changed it by 2% or less for Mn in Cu and Nb in Al3Nb, by 3 and 12 µΩ·cm (17% and nearly all, of values near zero) for Ir in IrAl and Rh in RhSi, and by 6 to 48% for Co in Cu, Rh, Ir, W and Co2Si, whose electronic state seems to switch on the way. A band of 11 images changed it by at most 5% in five crooked jumps, and twice the broadening raised Mo's by 11%. On unrelaxed jumps in PBEsol, a rough second route through the program's own linear response gave the force at the top within about 15% in Cu and Al and 35% in Mo. The single relaxation time is untested, and matters most where electrons and holes nearly cancel.", "lab check": "This method missed its lab check. Against 14 firmly measured effective charges times resistivities, nearly all in noble or simple metals, the main method had the wrong sign in 1 (sodium, whose cold cell distorted), and erred by a factor of 1.7 on average, with a wrong sign counted as tenfold. Against 14 less certain ones it had the wrong sign in 4, and the factor was 3.3. In transition metals its sign was wrong in 3 of 4. Most measurements include the direct force, and laboratories differ severalfold. We found none for Ru, Mo, Rh, Ir, W or a compound.", "host": {"formula": "Mo", "structure": "bcc", "space group": "Im-3m (229)", "a, b and c in r²SCAN, Å": [3.151, 3.151, 3.151]}, "jump": {"sites": "from the Mo site to another", "length, Å": 2.73, "in units of a, b and c": [0.5, 0.5, 0.5]}, "result": {"about": "K is the current's work over the whole jump, divided by the jump's length, the charge e and the current density. It's negative where the atom is pushed along the electrons' flow, towards the anode, and K over the metal's resistivity is the wind's part of this jump's effective charge Z*. The field's direct force isn't in it. An element's measured Z* combines all the jumps that carry it through the crystal, and a solute's also has the flow of vacancies around it.", "the wind's coefficient K, in µΩ·cm, for a current along the jump": {"r²SCAN": 58, "PBEsol": 57, "RPBE": 59, "LAK": 59}, "K with the Fermi level 0.05 eV lower and higher, in r²SCAN": [58, 57], "direction": "As calculated, with the current along the jump, the wind pushes it against the electrons' flow in each method, and their range is 3% of their mean. K's real sign may be the opposite, since this method often had the wrong sign against the few, uncertain measurements in transition metals.", "the size of its mean force at 10 MA/cm², in r²SCAN, eV/µm": 0.058, "the highest energy over the start, with no current, eV": {"r²SCAN": 0.6, "PBEsol": 0.49, "RPBE": 0.45}, "rates": {"about": "The common logarithm of (kT/h) exp(−E/kT), per second, for this jump once the vacancy is there, with the highest energy as E. The prefactor is assumed, so it may be a power of ten or two off. In our tests, larger cells changed such barriers by up to 7%, or by up to about 2.5 powers of ten at 105 °C.", "105 °C": {"r²SCAN": 4.9, "PBEsol": 6.4, "RPBE": 6.9}, "400 °C": {"r²SCAN": 8.7, "PBEsol": 9.5, "RPBE": 9.8}}}, "along the path, in r²SCAN": {"the atom's progress along the jump at each image, Å": [0.26, 0.53, 0.8, 1.08, 1.36, 1.65, 1.93, 2.2, 2.47], "energy at each image, eV": [0.0, 0.1, 0.32, 0.52, 0.6, 0.52, 0.32, 0.1, 0.0], "K in each stretch between images, µΩ·cm": [93, 71, 62, 60, 60, 62, 72, 93], "its nearest atoms in r²SCAN, Å": {"at the start": ["2 Mo at 2.74", "1 Mo at 2.75", "3 Mo at 2.86", "3 Mo at 3.00", "1 Mo at 3.02", "1 Mo at 3.28", "2 Mo at 3.29"], "at the top": ["6 Mo at 2.71"]}, "the whole defect's resistivity, µΩ·cm per at.%": {"by our script, with Ziman's formula, along the jump": {"at the start": 10.9, "at the middle image": 10.7}, "at the start, as a mean over directions": {"by that formula": 13.1, "by the program's own solver, in r²SCAN": 12.0}}}, "series": ["The electrons' wind on dissolved Sn in conductors for wiring", "The electrons' wind on atoms that jump 2.73 Å into a vacancy of Mo"], "structures, in r²SCAN": {"crystal": {"primitive vectors, Å": [[-1.5755, 1.5755, 1.5755], [1.5755, -1.5755, 1.5755], [1.5755, 1.5755, -1.5755]], "atoms, Å": ["Mo 0 0 0"], "supercell, in primitive vectors": [[4, 0, 0], [0, 4, 0], [0, 0, 4]]}, "the jump's two sites, Å": [[0.0, 0.0, 0.0], [1.5755, 1.5755, 1.5755]], "the atom and its nearest at the start, from its first site": ["Sn 0.15 0.149 0.151", "Mo 1.63 -1.626 1.63", "Mo -1.625 1.63 1.63", "Mo 1.63 1.631 -1.625", "Mo -1.592 -1.594 1.597", "Mo -1.591 1.597 -1.592", "Mo 1.597 -1.592 -1.591", "Mo 3.145 0.007 0.007", "Mo 0.008 0.007 3.146", "Mo 0.007 3.145 0.006", "Mo -1.593 -1.592 -1.593", "Mo -0.002 -3.127 -0.002", "Mo -0.002 -0.002 -3.128", "Mo -3.128 -0.002 -0.004", "Mo 0.01 3.143 3.142", "Mo 3.144 0.011 3.143", "Mo 3.143 3.145 0.011"], "the atom and its nearest at the top, from its first site": ["Sn 0.788 0.788 0.788", "Mo 1.62 -1.653 1.622", "Mo -0.044 3.228 -0.046", "Mo 3.229 -0.044 -0.046", "Mo -1.654 1.62 1.621", "Mo -0.046 -0.046 3.23", "Mo 1.622 1.622 -1.655", "Mo 0.006 3.134 3.132", "Mo 1.569 -1.559 -1.556", "Mo -1.559 1.57 -1.558", "Mo 3.134 0.006 3.134", "Mo -1.558 -1.561 1.569", "Mo 3.134 3.136 0.007", "Mo -3.113 -0.002 -0.003", "Mo 4.689 1.577 1.579", "Mo 1.577 4.689 1.577", "Mo 1.578 1.578 4.688", "Mo -0.002 -3.114 -0.002", "Mo -0.003 -0.002 -3.113", "Mo 3.15 3.148 3.151", "Mo -1.574 -1.573 -1.575"]}, "run_times": ["r²SCAN relaxation of the perfect crystal (1 atoms): 5 s on 8 vCPUs (AMD EPYC).", "r²SCAN relaxations and nudged elastic band in the DFT code (63 atoms): 3,891 s on 16 vCPUs (AMD EPYC).", "r²SCAN single points along a jump, with their models in local orbitals, in the DFT code (63 atoms): 616 s on 16 vCPUs (AMD EPYC).", "PBEsol stresses of the perfect crystal, for its volume, in the DFT code (1 atoms): 10 s on 8 vCPUs (AMD EPYC).", "PBEsol single points along a jump, with their models in local orbitals, in the DFT code (63 atoms): 1,318 s on 16 vCPUs (Intel Xeon).", "RPBE stresses of the perfect crystal, for its volume, in the DFT code (1 atoms): 6 s on 8 vCPUs (AMD EPYC).", "RPBE single points along a jump, with their models in local orbitals, in the DFT code (63 atoms): 1,533 s on 16 vCPUs (Intel Xeon).", "LAK stresses of the perfect crystal, for its volume, in the DFT code (1 atoms): 7 s on 8 vCPUs (AMD EPYC).", "LAK single points along a jump, with their models in local orbitals, in the DFT code (63 atoms): 657 s on 16 vCPUs (AMD EPYC).", "r²SCAN residual resistivity in the DFT code (63 atoms): 156 s on 16 vCPUs (AMD EPYC)."]}